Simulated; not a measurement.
{"formula": "RbLiO", "space_group": "Pnma", "property": "orbital make-up of the electronic states", "method": {"name": "r²SCAN, with Löwdin's projections of the states", "program": "our DFT code", "known_error": "In our tests on 61 crystals, our DFT code and VASP agreed within 0.05 eV on a centre and 1 point on a share nine times in ten, but another choice of orbitals often changes a share by 10 to 60% of itself, and typically moves a centre by 0.1 eV, or by 0.3 for an early metal's d and 0.7 for a metal's p."}, "notes": ["Our DFT code projects the states on free atoms' orbitals, made orthogonal by Löwdin's method, and our own script averages over energy, so counts and shares are approximate.", "A shell's centre is the mean energy of the middle 80% of its filled states, over all its element's atoms, and its marks are the means around their 10% and 90% points. Its count includes its share of the bonds, so a formally empty shell has one too.", "What a shell has below the lowest energy that is counted, as in the 2s bands of N, O and F, is left out, so its count can be short.", "Energies are from the valence-band top, and states are counted down to −12 eV, or −17 for Rb 4p. A shell may have gaps between its marks, so its centre is a mean and needn't be a level. Weight in a distant band can pull a mark far out, and the centre too.", "The shares of the highest filled and the lowest empty state are means over any states that are degenerate with them. Those within 0.3 eV can differ, since a flatter band nearby can outweigh that state.", "These states are calculated without spin–orbit coupling, which would split Rb 4p.", "The remaining notes are on the crystal's structure and ground state.", "The gap in r²SCAN is typically 20 to 30% too narrow, by our tests."], "caution": "Some of these results are doubtful; see the notes after them.", "values": {"filled_shells": {"Rb 4p": {"electrons_per_atom": 5.9, "centre_eV": -10.7, "lower_mark_eV": -11.2, "upper_mark_eV": -10.2}, "O 2p": {"electrons_per_atom": 5.5, "centre_eV": -0.65, "lower_mark_eV": -1.2, "upper_mark_eV": -0.1}}, "shares_within_0.3_eV_of_the_valence_band_top_percent": {"O 2p": 95, "the rest": 5}, "shares_within_0.3_eV_of_the_conduction_band_bottom_percent": {"O 2p": 3, "the rest": 97}, "shares_of_the_highest_filled_state_percent": {"O 2p": 95, "the rest": 5}, "shares_of_the_lowest_empty_state_percent": {"O 2p": 1, "the rest": 99}}, "structure": {"cell": {"a": 6.525, "b": 3.494, "c": 8.88}, "sites": [["Rb", "4c", 0.0027, 0.25, 0.1789], ["Li", "4c", 0.3977, 0.25, 0.0023], ["O", "4c", 0.187, 0.25, 0.5478]], "relaxed_in": "r²SCAN", "starting_structure": "a measured one from the Crystallography Open Database"}, "ground_state": {"method": "r²SCAN", "program": "our DFT code", "energy_above_hull_meV_per_atom": 0, "magnetic_order": "none"}, "notes_on_the_results": {"notes": ["The highest energy at which Rb 4p holds most of the states is −10.07 eV, and the next band begins 8.60 eV above that.", "The rest of the states lies in shells that aren't named, such as most elements' outer s, or in no orbital, as between the atoms. At the conduction-band bottom it is so large that the named shells are a poor description. Most metals' empty p shells aren't projected on, so their neighbours' counts and shares take in part of that weight."]}, "run_times": {"this_property": ["Our DFT code, r²SCAN single point with density of states (12 atoms, 84 k-points, 1,008-point k-mesh for the density of states): 11 s on 16 vCPUs (AMD EPYC)."]}}